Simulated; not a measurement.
{"formula": "Sr2AuGe2", "space_group": "C2/m", "property": "relaxed structure and formation energy", "method": {"name": "r²SCAN", "program": "dft", "known_error": "On alloys and other crystals with few anions or none in our tests, it missed measured formation enthalpies by 0.05 eV per atom and volumes by 1.5% on average. Its competing phases and elements may have used one too. Put on one zero, their energies agreed within 0.13 meV per atom in nine of ten, but about one magnetic run in fifty ended in another state."}, "notes": ["A learned potential took the relaxation's first steps, and DFT finished it. No distortion of lower symmetry was looked for, except any that an order of spins or orbitals brings, so the crystal may be unstable against one.", "The values with spin–orbit coupling rest on a further run, with no atom moved. All the others leave it out.", "The hull is built from a list of measured and predicted phases of these elements, in the same method. Most of those were relaxed by a learned potential and then loosely by DFT, which in a few left the potential's cell as it was.", "In our tests the cohesive energies of 22 transition metals missed by 0.4 eV per atom on average, and a compound carries its elements' errors in proportion.", "The states at the Fermi level are averaged over about 0.1 eV.", "A label such as Sr1 counts that element's sites, in the structure's order.", "The formation energy is relative to fcc Sr (ferromagnetic in r²SCAN, unlike the real metal; the moments lower that metal by about 8 meV per Sr atom), fcc Au and diamond Ge.", "Our list of phases has no other structure of this formula, so none was compared."], "values": {"formation_energy_eV_per_atom": -0.741, "energy_above_hull_meV_per_atom": 4, "cohesive_energy_eV_per_atom": 3.69, "band_gap_eV": 0.0, "states_at_fermi_level_per_eV_per_atom": 0.44, "unenhanced_sommerfeld_coefficient_mJ_per_K2_per_mol_of_atoms": 1.04, "density_g_per_cm3": 6.46, "volume_Å3_per_atom": 26.6, "magnetic_order": "none", "formation_energy_with_spin_orbit_eV_per_atom": -0.749, "band_gap_with_spin_orbit_eV": 0.0, "states_at_fermi_level_with_spin_orbit_per_eV_per_atom": 0.42, "dimensions_of_bonding": 3, "is_polar": false, "nearest_neighbours_Å": {"Ge–Ge": 2.44, "Au–Ge": 2.62, "Sr–Ge": 3.22}, "neighbours": {"Sr1": "6 Ge at 3.22 to 3.41 Å, 2 Au at 3.23 Å and 4 Sr (1 at 3.89, 2 at 3.94 and 1 at 4.03 Å)", "Sr2": "7 Ge at 3.29 to 3.51 Å and 4 Au (3 at 3.35 and 1 at 3.40 Å)", "Au": "3 Ge (2 at 2.62 and 1 at 2.68 Å) and 6 Sr (2 at 3.23, 3 at 3.35 and 1 at 3.40 Å)", "Ge1": "1 Ge at 2.44 Å, 2 Au at 2.62 Å and 6 Sr at 3.22 to 3.51 Å", "Ge2": "1 Ge at 2.60 Å, 1 Au at 2.68 Å (Ge–Ge–Au 108°) and 7 Sr at 3.24 to 3.43 Å"}, "lowest_mixture_of_other_formulas": [{"formula": "Sr3AuGe3", "space_group": "C2/m", "share_of_atoms": 0.467, "formation_energy_eV_per_atom": -0.742, "structure_is_by_analogy": true}, {"formula": "Sr2AuGe3", "space_group": "Fmmm", "share_of_atoms": 0.4, "formation_energy_eV_per_atom": -0.722, "structure_is_from": "OQMD"}, {"formula": "SrAu", "space_group": "P2_1/m", "share_of_atoms": 0.133, "formation_energy_eV_per_atom": -0.822, "structure_is_from": "the Materials Project"}], "energy_above_that_mixture_meV_per_atom": 4}, "structure": {"cell": {"a": 11.556, "b": 4.549, "c": 11.385, "beta": 117.27}, "sites": [["Sr", "4i", 0.0969, 0, 0.3983], ["Sr", "4i", 0.2882, 0, 0.8476], ["Au", "4i", 0.4373, 0, 0.1838], ["Ge", "4i", 0.043, 0, 0.9202], ["Ge", "4i", 0.3892, 0, 0.3931]], "relaxed_in": "r²SCAN", "before_relaxation": {"source": "a calculated one from the Alexandria database", "space_group": "C2/m", "cell": {"a": 11.61, "b": 4.594, "c": 11.474, "beta": 117.64}, "sites": [["Sr", "4i", 0.0957, 0, 0.3981], ["Sr", "4i", 0.2898, 0, 0.8459], ["Au", "4i", 0.4337, 0, 0.1826], ["Ge", "4i", 0.0473, 0, 0.923], ["Ge", "4i", 0.3867, 0, 0.3929]]}}, "notes_on_the_results": {"notes": ["The relaxed crystal is itself among the listed phases, one from Alexandria.", "No moments survive from a start with parallel spins."]}, "run_times": {"relaxation_and_ground_state": ["The learned potential PET-MAD, first guess at the structure, which DFT may not use (10 atoms): 13 s on 4 vCPUs (AMD EPYC).", "r²SCAN single point, 2 runs (10 atoms): 18 s (128 k-points, light settings) and 22 s (40 k-points, spin-polarised) on 4 vCPUs (AMD EPYC).", "r²SCAN single point, 2 runs (10 atoms): 10 s (128 k-points, spin-polarised, light settings) and 17 s (450 k-points) on 16 vCPUs (AMD EPYC).", "r²SCAN relaxation (10 atoms, 180 k-points, 6 steps): 17 s on 16 vCPUs (AMD EPYC).", "r²SCAN single point with band energies (10 atoms, 200 k-points, bands at 278 k-points): 26 s on 16 vCPUs (AMD EPYC).", "r²SCAN single point with density of states (10 atoms, 100 k-points, 800-point k-mesh for the density of states): 12 s on 16 vCPUs (AMD EPYC).", "r²SCAN+SOC single point with density of states (10 atoms, 100 k-points, 800-point k-mesh for the density of states): 32 s on 16 vCPUs (AMD EPYC).", "Together these used 34 vCPU-minutes."]}}